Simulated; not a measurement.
{"formula": "Ni9CuSb2", "space_group": "P4/mmm", "property": "relaxed structure and formation energy", "method": {"name": "r²SCAN", "program": "dft", "known_error": "On magnetic metals in our tests, it missed measured formation enthalpies by 0.08 eV per atom and volumes by 2% on average. Its competing phases and elements may have used any of our builds. Put on one zero, their energies agreed within 0.13 meV per atom in nine of ten, but about one magnetic run in fifty ended in another state."}, "notes": ["A learned potential took the relaxation's first steps, and DFT finished it. No distortion of lower symmetry was looked for, except any that an order of spins or orbitals brings, so the crystal may be unstable against one.", "The values with spin–orbit coupling rest on a further run, with no atom moved and the spins started along c. All the others leave it out.", "The hull is built from a list of measured and predicted phases of these elements, in the same method. Most of those were relaxed by a learned potential and then loosely by DFT, which in a few left the potential's cell as it was.", "In our tests the cohesive energies of 22 transition metals missed by 0.4 eV per atom on average, and a compound carries its elements' errors in proportion.", "The states at the Fermi level are averaged over about 0.1 eV.", "A label such as Ni1 counts that element's sites, in the structure's order.", "The formation energy is relative to ferromagnetic fcc Ni, fcc Cu and rhombohedral Sb.", "Our list of phases has no other structure of this formula, so none was compared.", "r²SCAN can give a metal moments that are too large, or that the real one lacks, and can choose the wrong order."], "values": {"formation_energy_eV_per_atom": -0.049, "energy_above_hull_meV_per_atom": 36, "cohesive_energy_eV_per_atom": 4.29, "band_gap_eV": 0.0, "states_at_fermi_level_per_eV_per_atom": 0.39, "unenhanced_sommerfeld_coefficient_mJ_per_K2_per_mol_of_atoms": 0.91, "density_g_per_cm3": 9.67, "volume_Å3_per_atom": 11.96, "magnetic_order": "ferromagnetic", "kind_of_order_is_decided_in_this_method": true, "net_moment_μB_per_formula_unit": 1.5, "formation_energy_with_spin_orbit_eV_per_atom": -0.047, "band_gap_with_spin_orbit_eV": 0.0, "states_at_fermi_level_with_spin_orbit_per_eV_per_atom": 0.4, "dimensions_of_bonding": 3, "is_polar": false, "nearest_neighbours_Å": {"Ni–Cu": 2.46, "Ni–Ni": 2.46, "Ni–Sb": 2.58}, "neighbours": {"Ni1": "8 Ni at 2.46 Å and 4 Cu at 2.59 Å [cuboctahedron]", "Ni2": "8 Ni (4 at 2.57 and 4 at 2.59 Å) and 4 Sb at 2.64 Å [cuboctahedron]", "Ni3": "8 Ni (4 at 2.57 and 4 at 2.65 Å) and 4 Sb at 2.59 Å [cuboctahedron]", "Ni4": "8 Ni (2 at 2.46, 4 at 2.59 and 2 at 2.65 Å), 2 Cu at 2.46 Å and 2 Sb at 2.58 Å [cuboctahedron]", "Cu": "12 Ni (8 at 2.46 and 4 at 2.59 Å) [cuboctahedron]", "Sb": "12 Ni (4 at 2.58, 4 at 2.59 and 4 at 2.64 Å) [cuboctahedron]"}, "shortest_distances_of_other_pairs_Å": {"Cu–Sb": 3.46, "Cu–Cu": 3.66, "Sb–Sb": 3.66}, "lowest_mixture_of_other_formulas": [{"formula": "Ni", "share_of_atoms": 0.583}, {"formula": "NiSb", "space_group": "P6_3/mmc", "share_of_atoms": 0.333, "formation_energy_eV_per_atom": -0.255, "structure_is_from": "the Materials Project"}, {"formula": "Cu", "share_of_atoms": 0.083}], "energy_above_that_mixture_meV_per_atom": 36}, "structure": {"cell": {"a": 3.658, "c": 10.723}, "sites": [["Ni", "1a", 0, 0, 0], ["Ni", "2e", 0, 0.5, 0.5], ["Ni", "2g", 0, 0, 0.332], ["Ni", "4i", 0, 0.5, 0.1534], ["Cu", "1c", 0.5, 0.5, 0], ["Sb", "2h", 0.5, 0.5, 0.3225]], "relaxed_in": "r²SCAN", "before_relaxation": {"source": "a calculated one from the Alexandria database", "space_group": "P4/mmm", "cell": {"a": 3.694, "c": 10.857}, "sites": [["Ni", "1a", 0, 0, 0], ["Ni", "2e", 0, 0.5, 0.5], ["Ni", "2g", 0, 0, 0.3321], ["Ni", "4i", 0, 0.5, 0.1548], ["Cu", "1c", 0.5, 0.5, 0], ["Sb", "2h", 0.5, 0.5, 0.3226]]}}, "notes_on_the_results": {"notes": ["The relaxed crystal is itself among the listed phases, one from Alexandria."]}, "run_times": {"relaxation_and_ground_state": ["The learned potential PET-OMat, first guess at the structure, which DFT may not use (12 atoms): 11 s on 4 vCPUs (AMD EPYC).", "r²SCAN single point, 8 runs (12 atoms): from 17 s (324 k-points, light settings) to 56 s (324 k-points, spin-polarised, light settings) on 4 vCPUs (AMD EPYC), summing to 4.4 min.", "r²SCAN single point, 12 runs (spin-polarised): from 11 s (12 atoms, 324 k-points, light settings) to 1.9 min (24 atoms, 192 k-points, light settings) on 16 vCPUs (AMD EPYC), summing to 9.2 min.", "r²SCAN relaxation (12 atoms, 256 k-points, spin-polarised, 5 steps): 20 s on 16 vCPUs (AMD EPYC).", "r²SCAN single point, 2 runs (24 atoms, spin-polarised, light settings): 1.8 min (192 k-points) and 5.6 min (200 k-points) on 16 vCPUs (AMD EPYC).", "r²SCAN single point with band energies (12 atoms, 784 k-points, bands at 156 k-points, spin-polarised): 31 s on 16 vCPUs (AMD EPYC).", "r²SCAN single point with density of states (12 atoms, 128 k-points, 1,024-point k-mesh for the density of states, spin-polarised): 18 s on 16 vCPUs (AMD EPYC).", "r²SCAN+SOC single point with density of states (12 atoms, 128 k-points, 1,024-point k-mesh for the density of states): 44 s on 16 vCPUs (AMD EPYC).", "Together these used 5.3 vCPU-hours."]}}